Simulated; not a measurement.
{"formula": "Ag4Au7Zn", "space_group": "P-1", "property": "Mössbauer parameters", "of": {"nucleus": "197Au"}, "method": {"name": "r²SCAN", "program": "dft", "known_error": "Those of linear gold(I) were 11 to 38% too small, and those of square-planar gold(III) up to 1.9 mm/s off, most of all where the measured one is near zero."}, "notes": ["Spin–orbit coupling is left out, which can move the gradients at and beside Au. In our tests it moved some heavy elements' by next to nothing, and Bi's in Bi₂Se₃ by over half.", "Where the asymmetry is near 1, the signs and Vzz's axis say little."], "values": {"sites": {"Au1": {"isomer_shift_mm_per_s": null, "quadrupole_splitting_mm_per_s": 2.22, "Vzz_1e21_V_per_m2": 19.0, "asymmetry": 0.8, "Vzz_axis": "at 49° to its shortest bond (to Zn)"}, "Au2": {"isomer_shift_mm_per_s": null, "quadrupole_splitting_mm_per_s": 0.93, "Vzz_1e21_V_per_m2": 7.56, "asymmetry": 1.0}, "Au3": {"isomer_shift_mm_per_s": null, "quadrupole_splitting_mm_per_s": 1.07, "Vzz_1e21_V_per_m2": 9.42, "asymmetry": 0.64, "Vzz_axis": "at 27° to its shortest bond (to Zn)"}, "Au4": {"isomer_shift_mm_per_s": null, "quadrupole_splitting_mm_per_s": -0.97, "Vzz_1e21_V_per_m2": -8.75, "asymmetry": 0.54, "Vzz_axis": "at 28° to its shortest bond (to Au)"}}}, "structure": {"cell": {"a": 5.159, "b": 5.705, "c": 7.544, "alpha": 75.22, "beta": 86.27, "gamma": 87.44}, "sites": [["Ag", "2i", 0.1741, 0.5779, 0.3162], ["Ag", "2i", 0.1755, 0.0757, 0.3345], ["Au", "1a", 0, 0, 0], ["Au", "2i", 0.2588, 0.4194, 0.9914], ["Au", "2i", 0.3199, 0.1833, 0.6716], ["Au", "2i", 0.3323, 0.6962, 0.6391], ["Zn", "1d", 0.5, 0, 0]], "relaxed_in": "r²SCAN", "starting_structure": "a calculated one from the Alexandria database"}, "ground_state": {"method": "r²SCAN", "program": "dft", "energy_above_hull_meV_per_atom": 66, "magnetic_order": "none"}, "notes_on_the_results": {"notes": ["The parameters are for atoms at rest. Velocities are for the γ ray of 77.3 keV. The splitting has the sign of eQVzz, for the ground level's tabulated quadrupole moment Q of +547 mb (Stone, IAEA, INDC(NDS)-0833, 2021). A site's number counts its element's sites in the structure's order.", "At Au1 the isomer shift comes out as +1.56 mm/s.", "At Au2 the isomer shift comes out as +1.33 mm/s.", "At Au2 the asymmetry is so near 1 that the quadrupole splitting and Vzz have no sign.", "At Au3 the isomer shift comes out as +0.89 mm/s.", "At Au4 the isomer shift comes out as +0.75 mm/s.", "By Löwdin's projections in the DFT code, Au1's d orbitals hold 9.79 electrons, and dxy + dx²−y² − (dxz + dyz)/2 − dz² is −0.03, with z along the axis of Vzz; Au3's d orbitals hold 9.79 electrons, and dxy + dx²−y² − (dxz + dyz)/2 − dz² is −0.01, with z along the axis of Vzz; Au4's d orbitals hold 9.80 electrons, and dxy + dx²−y² − (dxz + dyz)/2 − dz² is +0.02, with z along the axis of Vzz. These counts move charge from anions to cations, so they compare only between sites with like neighbours, and to about 0.03 electron. A positive imbalance makes Vzz more positive, but uneven p orbitals, which aren't counted, often outweigh it.", "The isomer shift is against a source in Pt, from the density at the nucleus by a straight line that is fitted to the measured shifts of 12 sites. It misses those by nearly a fifth of their range, so the shift isn't given as a value."]}, "run_times": {"this_property": ["r²SCAN single point with electric field gradients (12 atoms, 968 k-points): 1.9 min on 16 vCPUs (Intel Xeon).", "r²SCAN single point with electric field gradients on a coarser k-mesh as a check (12 atoms, 480 k-points): 49 s on 16 vCPUs (Intel Xeon).", "r²SCAN single point (12 atoms, 450 k-points): 53 s on 16 vCPUs (Intel Xeon).", "Together these used 57 vCPU-minutes."]}}